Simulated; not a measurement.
{"film": "amorphous In–Ga–Zn oxide (In:Ga:Zn = 3:2:1)", "defect": "none", "method": "Plane-wave PAW DFT in VASP 6.6.1, with the potentials In_d, Ga_d_GW, Zn, O and H, at 450 eV, in a periodic amorphous cell of about 72 metal atoms, made self-consistent at the one k-point (¼, ¼, ¼). Each run begins with a rough one in PBEsol, which in a charged cell gives a BRMIX warning, as it starts from neutral atoms. Every run is a single point at a structure that r²SCAN relaxed in our DFT code, in a cell that a learned potential had quenched. r²SCAN and LAK are meta-GGAs, and HSE06 is a screened hybrid. A quadrupole coupling, as NMR sees it, is C_Q = eQV_zz/h, where V_zz is the largest principal value in size of the electric field gradient at the nucleus, with the atoms at rest and no spin. η is that tensor's asymmetry, from 0 to 1, and near 1 the sign of C_Q means little. Q is 2.85783 for ²H, −25.58 for ¹⁷O, 772 for ¹¹⁵In, 107 for ⁷¹Ga and 122 for ⁶⁷Zn, in mb (Pyykkö, Mol. Phys. 116, 1328, 2018), the last good to 8%. The cores are frozen, so their polarisation is left out. Semicore r²SCAN frees the s and p shells under the metals' d shells, with their _sv_GW potentials at 520 eV. In, Ga and Zn count as bonded to O within 2.65, 2.35 and 2.5 Å, and to H within 2.45, 2.2 and 2.25, and H to O within 1.3.", "film's_making": "The film is modelled by 8 cubic, periodic and stoichiometric cells of 174 atoms, with no surface and no hydrogen of their own. A learned potential cooled each from a melt, at 10 K/ps from 1,900 to 700 K, at no pressure. r²SCAN relaxed the cells to zero pressure, though a cube keeps a shear stress of about 1 GPa, and aged them: it put a vacancy (neutral, and +2) or a proton at each O, or a hydride beside each metal atom, relaxed, undid that and relaxed again, and kept any form that was over 0.04 eV lower with no O–O or metal–metal bond. A wider search can still find lower ones. A sputtered or ALD film isn't made so, and its structure may differ.", "known_errors": "Against PySCF's r²SCAN with all electrons in 11 small molecules, the gradients at In, Ga and Zn were on average 10 to 12% too small with the usual potentials, and 2 to 4% with semicore ones, which free the next s and p shells. With either they were about 4% too small at O, and 3% too large at H. In four cells of amorphous InGaZnO₄, semicore potentials raised In's by 10%, Ga's by 9% and Zn's by 4%. No value here is corrected for that. In five defects' cells with the usual potentials, a cutoff of 600 eV or four k-points moved an element's in r²SCAN by under 1% on average. No larger cell was tried, and no second code has repeated a film.", "lab_check": "Against seven measured couplings of Zn, Ga and O in crystalline oxides and hydroxides, r²SCAN's median miss was 20%, which misses our bar of 15%, LAK's 20% and HSE06's 18%. r²SCAN's were 20 to 26% too small at three Ga, 43% at the one Zn, and up to 17% too large at three O. With semicore potentials, which we tried afterwards, its median miss was 18%. We found none at In or H, or in a film.", "series": "Quadrupole couplings: perfect cells of amorphous In–Ga–Zn oxide (In:Ga:Zn = 3:2:1)", "cell": {"name": "cell 7", "atoms": "In36 Ga24 Zn12 O102", "side_Å": 13.07, "film's_density_g/cm³": 6.15}, "¹¹⁵In": {"columns": "the atom (and its neighbours), its shortest and longest bonds in Å, C_Q in MHz in r²SCAN, LAK, HSE06 and semicore r²SCAN, and η in r²SCAN", "rows": ["0 (6 O) 2.06 2.29 -173 -172 -185 -194 0.08", "1 (5 O) 2.06 2.32 -344 -342 -364 -373 0.71", "2 (5 O) 2.08 2.31 254 252 267 276 0.94", "3 (5 O) 2.07 2.24 348 345 369 377 0.83", "4 (6 O) 2.04 2.44 -324 -321 -343 -335 0.39", "5 (6 O) 2.10 2.29 -162 -161 -170 -183 0.67", "6 (6 O) 2.06 2.21 138 137 144 150 0.87", "7 (6 O) 2.11 2.42 -103 -104 -107 -103 0.70", "8 (6 O) 2.14 2.27 -60 -59 -64 -69 0.48", "9 (4 O) 2.04 2.08 -154 -152 -162 -175 0.18", "10 (6 O) 2.10 2.43 292 288 308 325 0.70", "11 (6 O) 2.10 2.22 -127 -127 -134 127 0.96", "12 (5 O) 2.09 2.17 290 286 304 323 0.11", "13 (5 O) 2.10 2.25 246 243 259 267 0.51", "14 (6 O) 2.08 2.40 -232 -230 -245 -250 0.43", "15 (6 O) 2.10 2.52 -199 -198 -212 -221 0.94", "16 (6 O) 2.03 2.54 178 177 190 197 0.93", "17 (6 O) 2.13 2.34 -82 -81 -85 -84 0.94", "18 (5 O) 2.06 2.23 -114 -113 -121 -129 0.83", "19 (6 O) 2.08 2.47 229 226 241 250 0.51", "20 (5 O) 2.04 2.27 -250 -247 -264 -287 0.47", "21 (6 O) 2.11 2.45 94 93 98 111 0.41", "22 (6 O) 2.15 2.29 -70 -68 -75 -83 0.68", "23 (6 O) 2.08 2.53 229 227 241 250 0.84", "24 (6 O) 2.14 2.28 -132 -131 -140 -144 0.79", "25 (5 O) 2.04 2.21 129 128 139 138 0.71", "26 (6 O) 2.15 2.37 -68 -67 -72 -79 0.63", "27 (5 O) 2.06 2.32 454 450 475 497 0.38", "28 (5 O) 2.02 2.38 214 212 225 220 0.71", "29 (6 O) 2.10 2.26 166 166 174 184 0.52", "30 (5 O) 2.11 2.27 176 173 182 204 0.27", "31 (5 O) 2.08 2.37 275 272 288 309 0.82", "32 (6 O) 2.12 2.30 169 167 177 173 0.37", "33 (5 O) 2.08 2.25 212 210 224 238 0.84", "34 (6 O) 2.06 2.32 224 222 236 247 0.58", "35 (6 O) 2.13 2.40 120 118 126 135 0.89"], "mean_size_of_C_Q_MHz": {"all": {"r²SCAN": 195, "LAK": 193, "HSE06": 206, "semicore r²SCAN": 214}, "the 13 with 5 O": {"r²SCAN": 254, "LAK": 252, "HSE06": 268, "semicore r²SCAN": 280}, "the 22 with 6 O": {"r²SCAN": 162, "LAK": 161, "HSE06": 171, "semicore r²SCAN": 177}}}, "⁷¹Ga": {"columns": "the atom (and its neighbours), its shortest and longest bonds in Å, C_Q in MHz in r²SCAN, LAK, HSE06 and semicore r²SCAN, and η in r²SCAN", "rows": ["36 (5 O) 1.87 2.11 -10.7 -10.9 -11.0 -11.8 0.77", "37 (4 O) 1.82 1.92 20.2 20.5 21.1 22.1 0.26", "38 (5 O) 1.85 2.07 -26.9 -27.1 -28.0 -29.5 0.28", "39 (5 O) 1.86 2.04 11.8 11.8 12.2 12.7 0.86", "40 (4 O) 1.82 1.89 18.8 18.7 19.5 20.5 0.55", "41 (5 O) 1.86 2.02 14.4 14.6 15.1 15.6 0.36", "42 (5 O) 1.86 1.98 8.4 8.5 8.8 9.5 0.91", "43 (5 O) 1.84 2.19 -17.5 -17.6 -18.1 -19.1 0.92", "44 (4 O) 1.81 1.86 -9.0 -8.9 -9.1 -9.9 0.95", "45 (4 O) 1.82 1.89 14.0 14.1 14.6 15.6 0.59", "46 (4 O) 1.79 1.90 -25.9 -26.0 -27.1 -28.7 0.70", "47 (4 O) 1.82 1.86 8.0 7.9 8.3 8.9 0.93", "48 (5 O) 1.82 2.18 -23.0 -23.1 -24.0 -24.8 0.67", "49 (5 O) 1.87 2.05 -15.3 -15.4 -15.8 -16.3 0.89", "50 (4 O) 1.79 1.91 22.7 22.8 -23.7 24.7 1.00", "51 (4 O) 1.81 1.90 13.3 13.3 13.9 14.0 0.90", "52 (4 O) 1.83 1.89 16.1 16.1 16.7 18.0 0.81", "53 (4 O) 1.83 1.89 -13.6 -13.7 -14.3 -14.9 0.58", "54 (4 O) 1.82 1.88 -20.8 -20.8 -22.0 -23.1 0.17", "55 (5 O) 1.82 2.05 10.9 10.9 11.3 11.8 0.87", "56 (5 O) 1.86 2.05 -13.4 -13.5 -13.8 -14.5 0.90", "57 (4 O) 1.80 1.90 18.7 18.7 19.3 20.0 0.03", "58 (4 O) 1.82 1.87 11.4 11.4 11.8 12.4 0.92", "59 (4 O) 1.81 1.89 -18.8 -18.8 -19.5 -20.7 0.31"], "mean_size_of_C_Q_MHz": {"all": {"r²SCAN": 16.0, "LAK": 16.0, "HSE06": 16.6, "semicore r²SCAN": 17.5}, "the 14 with 4 O": {"r²SCAN": 16.5, "LAK": 16.6, "HSE06": 17.2, "semicore r²SCAN": 18.1}, "the 10 with 5 O": {"r²SCAN": 15.2, "LAK": 15.3, "HSE06": 15.8, "semicore r²SCAN": 16.6}}}, "⁶⁷Zn": {"columns": "the atom (and its neighbours), its shortest and longest bonds in Å, C_Q in MHz in r²SCAN, LAK, HSE06 and semicore r²SCAN, and η in r²SCAN", "rows": ["60 (4 O) 1.88 2.08 -24.4 -24.6 -25.4 -24.3 0.49", "61 (5 O) 1.91 2.22 21.4 21.9 21.8 21.0 0.38", "62 (4 O) 1.93 2.02 18.6 18.9 19.0 19.6 0.26", "63 (4 O) 1.94 2.02 13.4 13.6 13.6 14.5 0.88", "64 (4 O) 1.93 2.05 30.9 31.4 31.0 33.0 0.65", "65 (4 O) 1.92 1.96 7.9 7.8 7.9 8.0 0.75", "66 (4 O) 1.97 2.01 16.3 16.6 16.5 -17.8 0.95", "67 (4 O) 1.90 2.05 -21.0 -21.3 -22.1 -21.3 0.28", "68 (4 O) 1.88 2.19 32.1 32.7 32.9 32.1 0.69", "69 (5 O) 2.01 2.11 18.6 19.1 18.6 19.0 0.61", "70 (4 O) 1.92 2.04 24.8 25.3 25.2 26.4 0.85", "71 (4 O) 1.93 2.02 25.1 25.6 25.5 25.8 0.54"], "mean_size_of_C_Q_MHz": {"all": {"r²SCAN": 21.2, "LAK": 21.6, "HSE06": 21.6, "semicore r²SCAN": 21.9}, "the 10 with 4 O": {"r²SCAN": 21.4, "LAK": 21.8, "HSE06": 21.9, "semicore r²SCAN": 22.3}}}, "¹⁷O": {"columns": "the atom (and its neighbours), its shortest and longest bonds in Å, C_Q in MHz in r²SCAN, LAK, HSE06 and semicore r²SCAN, and η in r²SCAN", "rows": ["72 (InGa2) 1.83 2.17 4.51 4.11 4.78 4.52 0.55", "73 (In2Ga) 1.83 2.28 -3.71 -3.53 -3.86 -3.73 0.67", "74 (InGa2Zn) 1.85 2.32 3.21 3.05 3.40 3.23 0.17", "75 (In3Ga) 1.93 2.43 -2.42 -2.25 -2.56 -2.41 0.57", "76 (In3) 2.08 2.27 4.12 3.76 4.43 4.12 0.52", "77 (In2Ga) 1.83 2.13 5.20 4.84 5.46 5.20 0.24", "78 (InGaZn) 1.82 2.23 -3.58 -3.39 -3.71 -3.58 0.59", "79 (In2Ga) 1.89 2.10 3.63 3.38 3.83 3.63 0.58", "80 (In2Ga2) 1.88 2.29 3.29 3.16 3.38 3.29 0.18", "81 (InGa2) 1.87 2.21 5.68 5.30 5.88 5.70 0.69", "82 (In2Ga) 1.82 2.10 5.06 4.68 5.33 5.06 0.36", "83 (In2Ga) 1.87 2.20 4.77 4.40 5.00 4.76 0.25", "84 (In4) 2.05 2.39 -2.95 -2.61 -3.22 -2.94 0.44", "85 (In2Ga2) 1.88 2.34 3.10 2.89 3.19 3.10 0.62", "86 (InGaZn) 1.83 2.15 4.45 4.22 4.63 4.45 0.77", "87 (In2GaZn) 1.89 2.21 -1.97 -1.95 -1.99 -1.98 0.64", "88 (In4) 2.14 2.33 2.16 2.12 2.18 2.13 0.87", "89 (In4) 2.11 2.40 -2.82 -2.60 -3.01 -2.79 0.43", "90 (In2GaZn) 1.94 2.53 3.22 2.98 3.39 3.22 0.49", "91 (In2Ga) 1.85 2.20 -3.79 -3.57 -3.96 -3.81 0.78", "92 (InGaZn) 1.82 2.06 3.74 3.42 3.94 3.75 0.52", "93 (In2Ga2) 1.86 2.37 2.89 2.76 2.94 2.88 0.92", "94 (In2Zn) 1.88 2.06 4.46 4.03 4.73 4.45 0.39", "95 (In2GaZn) 1.91 2.23 -1.23 -1.18 -1.31 -1.24 0.87", "96 (InGaZn) 1.81 2.13 4.87 4.45 5.12 4.86 0.85", "97 (In2Ga2) 1.93 2.47 -2.55 -2.46 -2.61 -2.54 0.28", "98 (In3Ga) 1.98 2.32 -2.52 -2.35 -2.66 -2.49 0.97", "99 (In2Ga) 1.82 2.36 5.93 5.59 6.12 5.94 0.65", "100 (In4) 2.16 2.24 1.14 1.00 1.29 1.15 0.08", "101 (In2Zn2) 1.93 2.29 2.34 2.27 2.41 2.34 0.85", "102 (In3Ga) 1.91 2.45 -4.02 -3.78 -4.16 -4.01 0.95", "103 (InGa2) 1.85 2.27 2.87 2.71 2.93 2.87 0.57", "104 (InGa2) 1.84 2.12 4.48 4.15 4.71 4.49 0.52", "105 (Ga2Zn) 1.86 1.93 4.95 4.57 5.18 4.96 0.65", "106 (Ga2Zn) 1.83 2.06 3.38 -3.11 3.56 3.38 0.98", "107 (In3Ga) 1.89 2.37 3.70 3.44 3.86 3.69 0.81", "108 (InGaZn) 1.79 2.06 5.00 4.57 5.25 5.00 0.76", "109 (In2GaZn) 1.83 2.23 2.23 2.19 -2.26 2.23 0.98", "110 (In2Ga) 1.87 2.12 5.20 4.80 5.47 5.21 0.88", "111 (In2Ga) 1.85 2.15 5.64 5.21 5.93 5.65 0.43", "112 (Ga2Zn) 1.81 1.96 5.55 5.20 5.71 5.55 0.42", "113 (In2Ga) 1.82 2.19 3.68 3.50 3.78 3.68 0.48", "114 (In2Ga) 1.81 2.14 5.21 4.83 5.47 5.21 0.26", "115 (In2GaZn) 1.93 2.27 3.18 2.99 3.36 3.19 0.14", "116 (In4) 2.15 2.30 -2.41 -2.32 -2.48 -2.38 0.54", "117 (In2Ga) 1.83 2.14 5.34 4.91 5.61 5.35 0.19", "118 (In2GaZn) 1.89 2.31 2.27 2.18 2.33 2.26 0.40", "119 (In2GaZn) 1.94 2.13 2.75 2.62 2.91 2.75 0.63", "120 (In3Ga) 1.87 2.32 4.35 4.14 4.50 4.35 0.57", "121 (InGa2) 1.79 2.04 6.07 5.73 6.25 6.07 0.06", "122 (InZn3) 1.95 2.25 -2.04 -1.98 -2.08 -2.03 0.91", "123 (In2Zn2) 1.93 2.29 -2.45 -2.30 -2.65 -2.45 0.94", "124 (In3Ga) 2.11 2.23 -3.01 -2.85 -3.19 -2.99 0.77", "125 (In2Zn) 1.92 2.08 6.73 6.37 6.90 6.72 0.31", "126 (In2Ga2) 1.90 2.54 -2.89 -2.75 -2.96 -2.89 0.86", "127 (In2Ga) 1.86 2.12 5.88 5.55 6.08 5.89 0.36", "128 (In3Zn) 2.02 2.26 2.70 2.63 2.80 2.69 0.87", "129 (In2Ga) 1.81 2.17 5.63 5.26 5.87 5.63 0.10", "130 (In2GaZn) 2.01 2.11 2.45 2.28 2.60 2.45 0.72", "131 (In3) 2.02 2.10 5.36 4.98 5.62 5.35 0.51", "132 (In2Ga2) 1.92 2.24 3.42 3.24 3.58 3.41 0.50", "133 (In2Ga) 1.82 2.22 -4.94 -4.64 -5.16 -4.93 0.91", "134 (In4) 2.09 2.40 -2.22 -2.15 -2.29 -2.22 0.83", "135 (In2Ga) 1.86 2.20 -3.40 -3.18 -3.57 -3.40 0.87", "136 (InGaZn) 1.82 2.10 4.65 4.30 4.89 4.65 0.40", "137 (In3) 2.08 2.26 5.64 5.22 5.93 5.64 0.09", "138 (Ga2Zn2) 1.84 2.18 3.17 2.99 3.28 3.17 0.81", "139 (In4) 2.19 2.24 2.36 2.31 2.44 2.35 0.66", "140 (In2Zn2) 1.90 2.42 -2.42 2.22 -2.55 -2.41 0.96", "141 (In2Ga) 1.90 2.20 5.16 4.78 5.43 5.16 0.92", "142 (In3Ga) 1.92 2.43 -3.05 -2.91 -3.13 -3.02 0.67", "143 (Ga3) 1.87 1.90 4.62 4.35 4.81 4.63 0.19", "144 (InGa2) 1.80 2.17 4.28 4.00 4.45 4.28 0.75", "145 (In2GaZn) 1.82 2.52 -3.01 -2.85 -3.10 -3.02 0.89", "146 (InGaZn) 1.83 2.03 5.42 4.98 5.66 5.42 0.61", "147 (In3Zn) 2.00 2.27 -1.47 1.38 -1.56 -1.45 0.99", "148 (In4) 2.12 2.31 -1.90 -1.77 -2.01 -1.89 0.88", "149 (InGaZn) 1.83 2.15 5.89 5.46 6.11 5.88 0.40", "150 (In2Ga) 1.86 2.13 5.59 5.20 5.83 5.59 0.33", "151 (InGa2) 1.85 2.17 5.37 5.03 5.57 5.38 0.20", "152 (In3Ga) 2.05 2.20 -1.99 -1.95 -2.04 -1.97 0.32", "153 (In3Zn) 2.02 2.38 3.76 3.52 3.96 3.75 0.26", "154 (InGaZn) 1.84 2.15 4.02 3.67 4.28 4.02 0.50", "155 (In3Ga) 1.91 2.29 3.10 2.89 3.29 3.11 0.52", "156 (In3Ga) 2.07 2.27 2.70 2.48 2.88 2.70 0.55", "157 (Ga2Zn) 1.81 1.95 4.80 4.48 4.98 4.80 0.29", "158 (In3Zn) 2.11 2.25 2.89 2.69 3.08 2.89 0.89", "159 (In2Zn) 2.00 2.12 -3.75 -3.48 -3.99 -3.74 0.90", "160 (In2Ga) 1.88 2.11 5.01 4.64 5.29 5.02 0.58", "161 (In2Ga) 1.84 2.16 2.55 2.27 2.75 2.56 0.28", "162 (InGaZn2) 1.86 2.44 -1.63 -1.56 -1.71 -1.64 0.16", "163 (In2Ga2) 2.04 2.23 -2.23 -2.14 -2.30 -2.21 0.52", "164 (In3Ga) 1.96 2.24 -1.16 -1.06 -1.25 -1.17 0.69", "165 (In2Ga2) 1.94 2.29 -2.89 -2.78 -3.03 -2.89 0.50", "166 (In2GaZn) 1.91 2.37 -3.11 -2.98 -3.17 -3.11 0.76", "167 (Ga2Zn) 1.83 2.04 5.47 5.25 5.57 5.48 0.73", "168 (InGaZn) 1.82 2.07 6.11 5.63 6.34 6.10 0.36", "169 (InGa3) 1.91 2.13 1.51 1.41 1.61 1.52 0.71", "170 (InGaZn2) 1.90 2.18 1.58 1.48 1.71 1.58 0.69", "171 (InGa2) 1.86 2.26 4.35 4.03 4.60 4.38 0.38", "172 (InGaZn) 1.85 2.08 5.83 5.43 6.03 5.83 0.16", "173 (In3Zn) 2.04 2.22 3.48 3.30 3.68 3.47 0.80"], "mean_size_of_C_Q_MHz": {"all": {"r²SCAN": 3.71, "LAK": 3.47, "HSE06": 3.88, "semicore r²SCAN": 3.71}, "the 51 with 3 metals": {"r²SCAN": 4.81, "LAK": 4.47, "HSE06": 5.03, "semicore r²SCAN": 4.81}, "the 51 with 4 metals": {"r²SCAN": 2.61, "LAK": 2.47, "HSE06": 2.73, "semicore r²SCAN": 2.61}}}, "run_times": ["r²SCAN ground state, with core levels and field gradients, in VASP (174 atoms): 1,096 s on 16 vCPUs (Intel Xeon).", "LAK ground state, with core levels and field gradients, in VASP (174 atoms): 807 s on 16 vCPUs (Intel Xeon).", "HSE06 ground state, with core levels and field gradients, in VASP (174 atoms): 3,089 s on 16 vCPUs (Intel Xeon).", "semicore r²SCAN ground state, with core levels and field gradients, in VASP (174 atoms): 3,171 s on 16 vCPUs (AMD EPYC)."]}